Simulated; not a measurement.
{"formula": "Ba4Ir", "space_group": "I4_1/amd", "property": "plasma frequency and Fermi velocity", "method": {"name": "r²SCAN", "program": "The DFT code and BoltzTraP2 26.3.1", "known_error": "In our tests on 28 metals, its plasma frequencies missed the measured ones by 13% in the median and were mostly too high, most of all in the magnets Fe and FeSn, at 1.7 and 2.6 times the measured."}, "notes": ["BoltzTraP2 interpolated the bands from 288 irreducible k-points. The sums over the Fermi surface are at 300 K, without spin–orbit coupling. The plasma frequency is Drude's, unscreened. All electrons are taken to have one mean free path λ, which isn't calculated. Correlations that make electrons heavier are left out.", "These are the figures of the magnetic order that is given, and can change much with that order.", "The remaining notes are on the crystal's structure and ground state.", "r²SCAN can give a metal moments that are too large, or that the real one lacks, and can choose the wrong order."], "caution": "The crystal's structure or ground state is in some doubt; see the notes after the results.", "structure": {"origin_choice": 2, "cell": {"a": 9.944, "c": 9.71}, "sites": [["Ba", "16h", 0, 0.0438, 0.1918], ["Ir", "4a", 0, 0.75, 0.125]], "relaxed_in": "r²SCAN", "starting_structure": "a calculated one, made by putting other elements into a structure from the Materials Project or the Crystallography Open Database and relaxing it with the learned potential PET-OMat"}, "values": {"plasma_frequency_eV": 2.0, "rms_fermi_velocity_1e5_m_per_s": 2.92, "resistivity_times_mean_free_path_1e-16_ohm_m2": 37.8, "lowest_plasma_frequency_eV": 1.87, "highest_plasma_frequency_eV": 2.06, "resistivity_times_mean_free_path_along_best_axis_1e-16_ohm_m2": 35.8, "resistivity_times_mean_free_path_along_worst_axis_1e-16_ohm_m2": 42.8, "spin_polarisation_of_current_percent": -4}, "ground_state": {"method": "r²SCAN", "program": "dft", "energy_above_hull_meV_per_atom": 28, "magnetic_order": "ferromagnetic", "kind_of_order_is_decided_in_this_method": false}, "notes_on_the_results": {"notes": ["The plasma frequency is 2.06 eV in the ab plane and 1.87 along c, with a root mean square of 2.00.", "The resistivity times λ is 35.8 × 10⁻¹⁶ Ω m² in the ab plane and 42.8 along c, with a harmonic mean of 37.8.", "The mean plasma frequency is 1.39 eV for the majority spin and 1.44 eV for the minority spin, which add in squares. In these sums the two spins have 0.41 and 0.45 states per eV and atom, with root-mean-square velocities of 2.93 and 2.91 × 10⁵ m/s. With one relaxation time, the current's spin polarisation is 4%, in favour of the minority spin.", "The remaining notes are on the crystal's structure and ground state.", "The crystal lies 28 meV per atom above another structure of this formula, one from OQMD in space group Cmmm.", "The magnetic order is undecided, since no order with opposed spins was tried."]}, "run_times": {"this_property": ["r²SCAN single point with band energies, 7 runs (10 atoms, 192 k-points, spin-polarised): from 32 s (bands at 27 k-points) to 2.0 min (bands at 320 k-points) on 16 vCPUs (AMD EPYC), summing to 9.1 min.", "BoltzTraP2, band interpolation and Boltzmann transport, 4 runs (10 atoms): from 4 s (13 bands, 27 irreducible k-points) to 5 s (15 bands, 288 irreducible k-points) on 4 vCPUs (AMD EPYC), summing to 17 s.", "Together these used 2.4 vCPU-hours."]}}